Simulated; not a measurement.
{"formula": "Cu2CdSiTe2Se2", "space_group": "Fmm2", "property": "phonon spectrum", "method": {"name": "harmonic phonons by finite displacements in r²SCAN+rVV10", "program": "The DFT code for the forces and phonopy 4.13 for the interpolation, with our own scripts for the force constants and sums", "known_error": "In our tests of r²SCAN on insulators without moments, the highest optical frequency at Γ, without any longitudinal shift, was typically 1.3% from the measured one (91 crystals) and the entropy at 298 K 1.2% (62), with nine in ten within about 6 and 4%, but one soft polar mode was 30% too low."}, "notes": ["The force constants are from frozen waves at 5 distinct wavevectors, on a superlattice that is at least 11 Å across.", "The LO–TO splitting is from Born charges and ε∞ found by perturbation theory with r²SCAN.", "The optical frequencies at Γ are without the shift of the longitudinal modes.", "The sums over the modes are given whether or not the crystal survives to each temperature, and leave out anharmonicity and thermal expansion.", "An instability between the calculated wavevectors could be missed, as could a weak one to a uniform strain.", "The Debye temperature is that of a Debye spectrum with the same mean frequency, and can lie far from the usual one, which rests on the sound waves.", "The dispersion's lines are in the reciprocal axes of the conventional cell, and run from Γ up to the wave that doubles the primitive cell. A point with * is interpolated, which is least sure for the lowest branches, and can make a real mode imaginary. At ζ = 0 the longitudinal modes have their shift for that direction.", "Wavevectors q are in the reciprocal axes of the conventional cell.", "The values leave out spin–orbit coupling.", "The remaining notes are on the crystal's structure and ground state.", "r²SCAN+rVV10 puts Cu's and Ag's filled d levels too high, so such a compound's gap is typically 0.6 to 1.1 eV too narrow, and can close."], "values": {"has_imaginary_modes": false, "highest_frequency_cm-1": 392, "optical_frequencies_at_gamma_cm-1": [41, 41, 64, 70, 88, 92, 141, 141, 144, 152, 154, 169, 174, 175, 180, 188, 189, 190, 347, 355, 382], "highest_longitudinal_frequency_at_gamma_cm-1": 392, "frequencies_at_zone_boundary_cm-1": {"q = (0, 1, 0)": [35, 38, 44, 44, 47, 59, 78, 79, 123, 126, 138, 147, 155, 160, 165, 171, 176, 177, 184, 189, 192, 351, 374, 389], "q = (1, 0, 0)": [36, 41, 42, 44, 48, 55, 71, 77, 126, 130, 134, 140, 155, 156, 165, 178, 178, 180, 183, 190, 191, 359, 366, 391], "q = (0, 0, 1)": [39, 40, 45, 50, 53, 55, 76, 83, 101, 112, 148, 149, 160, 167, 167, 168, 171, 179, 182, 189, 189, 358, 367, 392], "q = (1/2, 1/2, 1/2)": [40, 44, 56, 58, 58, 72, 80, 84, 108, 114, 131, 140, 150, 159, 166, 172, 176, 179, 191, 192, 192, 355, 366, 377]}, "dispersion_cm-1": {"(ζ, 0, 0)": {"ζ = 0": [0, 0, 0, 41, 42, 64, 70, 87, 93, 141, 144, 150, 152, 154, 169, 175, 177, 182, 188, 189, 190, 347, 368, 382], "ζ = 1/4*": [20, 20, 41, 41, 47, 63, 69, 84, 92, 138, 141, 144, 155, 155, 169, 169, 179, 182, 188, 189, 193, 349, 368, 378], "ζ = 1/2*": [35, 40, 41, 46, 60, 71, 72, 75, 92, 129, 136, 144, 154, 157, 165, 171, 180, 183, 188, 191, 194, 356, 365, 375], "ζ = 3/4*": [41, 42, 43, 48, 49, 62, 69, 76, 110, 132, 134, 143, 153, 156, 166, 174, 178, 183, 186, 191, 192, 361, 363, 384], "ζ = 1": [36, 41, 42, 44, 48, 55, 71, 77, 126, 130, 134, 140, 155, 156, 165, 178, 178, 180, 183, 190, 191, 359, 366, 391]}, "(0, ζ, 0)": {"ζ = 0": [0, 0, 0, 41, 42, 64, 70, 88, 92, 141, 141, 149, 152, 154, 170, 174, 175, 180, 188, 190, 193, 355, 355, 382], "ζ = 1/4*": [14, 25, 37, 42, 49, 63, 74, 88, 89, 138, 139, 144, 156, 157, 171, 171, 173, 180, 189, 190, 193, 354, 358, 382], "ζ = 1/2*": [27, 44, 45, 48, 61, 73, 77, 78, 88, 132, 137, 144, 158, 160, 166, 170, 171, 179, 189, 191, 192, 353, 365, 384], "ζ = 3/4*": [35, 45, 45, 47, 54, 62, 72, 84, 105, 134, 138, 142, 157, 161, 167, 169, 172, 178, 187, 190, 191, 352, 372, 388], "ζ = 1": [35, 38, 44, 44, 47, 59, 78, 79, 123, 126, 138, 147, 155, 160, 165, 171, 176, 177, 184, 189, 192, 351, 374, 389]}, "(0, 0, ζ)": {"ζ = 0": [0, 0, 0, 41, 41, 64, 71, 87, 92, 141, 144, 144, 153, 154, 169, 174, 177, 180, 188, 189, 190, 347, 355, 392], "ζ = 1/4*": [14, 16, 27, 42, 42, 63, 70, 86, 91, 141, 143, 144, 154, 155, 169, 173, 176, 180, 187, 189, 190, 348, 357, 392], "ζ = 1/2*": [27, 29, 43, 45, 49, 59, 72, 83, 87, 135, 145, 146, 156, 159, 168, 171, 174, 181, 185, 189, 190, 352, 361, 392], "ζ = 3/4*": [37, 37, 44, 48, 54, 55, 78, 84, 86, 123, 147, 148, 159, 164, 168, 169, 172, 181, 182, 189, 189, 356, 365, 392], "ζ = 1": [39, 40, 45, 50, 53, 55, 76, 83, 101, 112, 148, 149, 160, 167, 167, 168, 171, 179, 182, 189, 189, 358, 367, 392]}}, "density_of_states": {"bin_width_cm-1": 20, "percent_of_modes": [0, 5, 16, 10, 5, 2, 9, 11, 15, 15, 0, 0, 0, 0, 0, 0, 0, 4, 6, 3]}, "mean_frequency_cm-1": 152, "mean_frequency_by_element_cm-1": {"Cu": 121, "Cd": 94, "Si": 330, "Te": 121, "Se": 152}, "debye_temperature_of_the_mean_frequency_K": 291, "widest_gap_cm-1": 153, "branch_groups": [{"branches": 21, "range_cm-1": [0, 194], "kinetic_energy_percent": {"Cu": 29, "Te": 28, "Se": 27, "Cd": 14}}, {"branches": 3, "range_cm-1": [347, 392], "kinetic_energy_percent": {"Si": 86}}], "zero_point_energy_meV_per_atom": 28.2, "vibrational_free_energy_meV_per_atom": {"50 K": 27, "100 K": 21, "200 K": -3, "298 K": -38, "600 K": -188, "1000 K": -447}, "vibrational_entropy_J_per_K_mol_atoms": {"50 K": 6.5, "100 K": 15.8, "200 K": 29.6, "298 K": 38.7, "600 K": 55.6, "1000 K": 68.2}, "isochoric_heat_capacity_J_per_K_mol_atoms": {"50 K": 9.8, "100 K": 17.1, "200 K": 22.1, "298 K": 23.5, "600 K": 24.6, "1000 K": 24.8}, "isochoric_specific_heat_at_298_K_J_per_g_K": 0.276, "mean_on_site_force_constant_N_per_m": {"Cu": 66, "Cd": 78, "Si": 195, "Te": 143, "Se": 131}, "rms_displacement_along_one_axis_at_298_K_Å": {"Cu": 0.139, "Cd": 0.138, "Si": 0.099, "Te": 0.109, "Se": 0.109}, "rms_displacement_along_one_axis_at_0_K_Å": {"Cu": 0.054, "Cd": 0.047, "Si": 0.05, "Te": 0.039, "Se": 0.044}, "rms_displacement_by_axis_at_298_K_Å": {"Cu": {"a": 0.135, "b": 0.138, "c": 0.143}, "Cd": {"a": 0.14, "b": 0.128, "c": 0.146}, "Si": {"a": 0.102, "b": 0.098, "c": 0.099}, "Te": {"a": 0.115, "b": 0.103, "c": 0.109}, "Se": {"a": 0.106, "b": 0.109, "c": 0.111}}}, "structure": {"cell": {"a": 8.347, "b": 8.419, "c": 11.27}, "sites": [["Cu", "8b", 0.25, 0.25, 0], ["Cd", "4a", 0, 0, 0.2271], ["Si", "4a", 0, 0, 0.7296], ["Te", "8c", 0, 0.2308, 0.8715], ["Se", "8d", 0.2215, 0, 0.6047]], "relaxed_in": "r²SCAN+rVV10", "starting_structure": "a calculated one from the Open Quantum Materials Database"}, "ground_state": {"method": "r²SCAN+rVV10", "program": "dft", "energy_above_hull_meV_per_atom": 32, "magnetic_order": "none"}, "notes_on_the_results": {"notes": ["The zone's boundary is listed only where a wave doubles the cell. The softest mode there has 45% of its kinetic energy on Cu, 40% on Te and 16% on Se. Cu moves furthest."]}, "run_times": {"this_property": ["r²SCAN+rVV10 single point (8 atoms, 256 k-points): 45 s on 4 vCPUs (AMD EPYC).", "r²SCAN+rVV10 single point, 62 runs: from 23 s (8 atoms, 256 k-points) to 77 s (16 atoms, 128 k-points) on 16 vCPUs, summing to 39 min.", "r²SCAN DFPT permittivity and Born charges with their ground state (8 atoms, 200 k-points, further k-points of its own for the field's response): 70 s on 16 vCPUs (AMD EPYC).", "phonopy, phonon spectrum and thermal properties from given force constants (8 atoms): 3 s on 4 vCPUs (AMD EPYC).", "phonopy, phonon density of states from given force constants (8 atoms): 2 s on 4 vCPUs (AMD EPYC).", "phonopy, phonon dispersion from given force constants (8 atoms): 2 s on 4 vCPUs (AMD EPYC).", "Together these used 11 vCPU-hours."]}}